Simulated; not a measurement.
{"formula": "SrAg2InSe4", "space_group": "I-42m", "property": "plasma frequency and Fermi velocity", "method": {"name": "r²SCAN+rVV10", "program": "The DFT code and BoltzTraP2 26.3.1", "known_error": "In our tests on 28 metals, its plasma frequencies missed the measured ones by 13% in the median and were mostly too high, most of all in the magnets Fe and FeSn, at 1.7 and 2.6 times the measured."}, "notes": ["BoltzTraP2 interpolated the bands from 244 irreducible k-points. The sums over the Fermi surface are at 300 K, without spin–orbit coupling. The plasma frequency is Drude's, unscreened. All electrons are taken to have one mean free path λ, which isn't calculated. Correlations that make electrons heavier are left out."], "values": {"plasma_frequency_eV": 2.58, "rms_fermi_velocity_1e5_m_per_s": 5.32, "resistivity_times_mean_free_path_1e-16_ohm_m2": 41.5, "lowest_plasma_frequency_eV": 0.46, "highest_plasma_frequency_eV": 3.14, "resistivity_times_mean_free_path_along_best_axis_1e-16_ohm_m2": 28.2, "resistivity_times_mean_free_path_along_worst_axis_1e-16_ohm_m2": 737}, "structure": {"cell": {"a": 7.242, "c": 7.791}, "sites": [["Ag", "4d", 0, 0.5, 0.25], ["Sr", "2a", 0, 0, 0], ["In", "2b", 0, 0, 0.5], ["Se", "8i", 0.2061, 0.2061, 0.3042]], "relaxed_in": "r²SCAN+rVV10", "starting_structure": "a calculated one from the Alexandria database"}, "ground_state": {"method": "r²SCAN+rVV10", "program": "dft", "energy_above_hull_meV_per_atom": 28, "magnetic_order": "none"}, "notes_on_the_results": {"notes": ["The plasma frequency is 3.14 eV in the ab plane and 0.46 along c, with a root mean square of 2.58. On their own k-mesh, these sums have 0.23 states per eV and atom at the Fermi level.", "The resistivity times λ is 28.2 × 10⁻¹⁶ Ω m² in the ab plane and 737 along c, with a harmonic mean of 41.5."]}, "run_times": {"this_property": ["r²SCAN+rVV10 single point with band energies (8 atoms, 6×6×6 k-mesh, bands at 40 k-points): 16 s on 4 vCPUs (AMD EPYC).", "r²SCAN+rVV10 single point with band energies, 4 runs (8 atoms, 6×6×6 k-mesh): from 12 s (bands at 102 k-points) to 30 s (bands at 320 k-points) on 16 vCPUs (AMD EPYC), summing to 92 s.", "BoltzTraP2, band interpolation and Boltzmann transport, 3 runs (8 atoms, 2 bands): from 3 s (102 irreducible k-points) to 4 s (40 irreducible k-points) on 4 vCPUs (AMD EPYC), summing to 10 s.", "Together these used 26 vCPU-minutes."]}}